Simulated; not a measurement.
{"property": "core-level binding energies and their shifts (XPS)", "surface": "bare Ru(0001)", "species": "MgCp2 (bis(cyclopentadienyl)magnesium), adsorbed whole. Its Mg is bonded to 4 Ru of the surface; 2 of its C are each bonded to 3 Ru of the surface; 2 of its H are each bonded to 1 Ru of the surface; 4 of its C are each bonded to 1 Ru of the surface. Within the adsorbate 4 Mg–C bonds opened.", "structure_from": "r²SCAN+rVV10 in our DFT code relaxed it, after a search with a learned potential. It's the lowest structure found in which the adsorbate stays whole, and its reactions, which may lead lower, weren't searched for. In that functional it lies at -2.83 eV from the clean slab and the free adsorbate.", "series": ["Core levels after adsorption of the compounds MCp2 on bare Ru(0001), changing the central atom M", "Core levels after adsorption of MgCp2 on the close-packed faces of bare metals, changing the metal", "Core levels after adsorption of MgCp2 on the metals, nitrides and oxides that meet in selective deposition, changing the surface", "Core levels after adsorption of MgCp2 on Ru(0001), changing how the surface is ended"], "slab": "The slab was cut from the bulk crystal, with 4 atomic layers. The lowest 2 are held at the bulk's places. Here its cell has 64 Ru, Mg, 10 C and 10 H in all, on 1.01 nm², which makes 0.99 of the added species per nm².", "definition": "A binding energy is the energy that takes one electron out of that atom's core shell, with the other electrons relaxed and the nuclei held, as in the main line of an X-ray photoelectron spectrum (XPS). It counts from the Fermi level. For a shift from a gas, the clean face's work function is added. A shift is this line less the other, so that a positive one is a higher binding energy. Its initial-state part is the change in the depth of the shell's Kohn–Sham level without a hole, and its final-state part is the rest, which is negative where the hole is better screened. Satellites, multiplets and vibrations are left out.", "method": "Plane-wave PAW DFT in VASP 6.6.1, in r²SCAN, RPBE and PBEsol, all on that one structure, with a cutoff of 450 eV, real-space projectors, Gaussian smearing of 0.15 eV, a shifted 3×3 mesh, and the Coulomb kernel cut off across the vacuum. The PAW files are Ru, Mg_GW, C and H. Each energy is the difference of two self-consistent total energies, with and without the hole (ΔSCF). The hole is spherical and has no spin, and the rest of the core is frozen. The runs have no spin. The electron goes to the Fermi level. Our own classical correction, for a charge and its mirror image with the calculated dipole, takes out the repulsion of the hole's periodic images. Charges are Bader's, from critic2, and count the hole's own. They're only a rough guide to a shift, since a hole makes its atom's basin swell, and the border between two atoms of one element moves easily. So a species' gain of Bader electrons overstates what the hole draws from the slab, most of all where its atom is bonded to the surface. A bond here is a distance within about 0.4 Å of the sum of two covalent radii.", "scale": "The calculation gives only differences, so each functional is made to match one measured line of each element, which no shift depends on: Mg 2p3/2 at 49.5 eV from the Fermi level in magnesium (as given by the X-Ray Data Booklet); C 1s at 290.84 eV in CH4 gas (as given by Wang and Chong, 2025); Ru 3d5/2 at 280 eV from the Fermi level in ruthenium (as given by the X-Ray Data Booklet).", "known_errors": "Our lab check was on faces of metals, clean and with atoms or small molecules. r²SCAN missed 19 measured shifts of the substrate's own top atoms by 0.07 eV on average, or 20% of their mean size (RPBE by 0.06 eV and PBEsol by 0.06 eV), and by 0.1 at most, and had the right sign in 15 of the 15 of 0.2 eV or more. It missed 34 binding energies by 0.20 eV on average, or 0.05% (RPBE by 0.26 eV and PBEsol by 0.27 eV), and by 0.7 at most. In a change of those from one species or surface to another it missed by 0.29 eV, or 23% of the changes' mean size. That met our own marks. It had no case like this one, with such a species on this sort of substrate, so these values' errors may be larger. The scale of Mg is set in a metallic crystal, and carries over to other materials less well. On such scales r²SCAN's binding energies of gases were off from measurements by -0.1 to +0.1 eV for Sn, -1.2 to -0.3 eV for Ti, -1.1 to -0.3 eV for Cr, +0.3 to +0.4 eV for Fe and +0.2 to +0.9 eV for Co (at most 0.3%), and no other element was tested. A distance between such a line and another element's has that error too, and shifts between like compounds should be surer. On the molecules by which we chose the PAW files, r²SCAN's shifts differed on average from those of all-electron PySCF, whose whole core relaxes, by 0.29 eV for Mg (12%; 4 molecules; 0.07 eV in the final-state part alone), 0.05 eV for C (1%; 10 molecules; 0.03 eV in the final-state part alone) and 0.34 eV for Ru (5%; 3 molecules; 0.07 eV in the final-state part alone). In tests on Al, Cu or Ru, a line moved by 0.02 eV on average and 0.07 at most with the holes twice as far apart, at the same coverage (6 holes, in PBEsol); by 0.01 eV on average and 0.02 at most with a finer k-mesh (6 holes, in PBEsol); by 0.04 eV on average and 0.14 at most with a cutoff of 600 eV and exact projectors (6 holes, in r²SCAN). At the top of a tall species the holes' distance moved one by 0.11 eV. No thicker slab of a metal was tested. No shift of a surface species from a free molecule was checked against measurements, and such a one also has the error of the face's vacuum level. The lines are for this coverage, and include the field of the species in the other cells. In three PBEsol tests outside metals, a quarter of the coverage moved a line by 0.14 to 0.37 eV, or 14 to 27% of the species' change to the vacuum level. A line also depends on its structure: bonds 0.02 Å shorter moved one molecule's Hf 4f by 0.22 eV.", "doubts_on_the_structure": ["It counts as whole, but has 8 Mg–C bonds stretched by over 18%, and so has gone part of the way to a reaction."], "substrate": {"about": "Its own lines are of a hole in a supercell of 96 atoms of the bulk crystal, at the slab's calculated lattice. The scales' crystals have lattices of their own, so even a pure metal's line can differ a little from the one that sets its scale.", "binding_energy_eV": {"Ru 3d5/2": {"r²SCAN": 279.99, "RPBE": 280.0, "PBEsol": 279.99}}, "clean_face's_work_function_eV": {"r²SCAN": 5.05, "RPBE": 4.87, "PBEsol": 5.17}, "work_function_with_the_species_in_r²SCAN_eV": 3.46}, "lines": [{"line": "Mg 2p3/2", "atom": "Mg1", "which_is": "Mg in MgCp2, bonded to 2 C, and to 4 Ru of the surface", "atoms_like_it_with_itself": 1, "bond_lengths_ang": {"C": [2.27, 2.27], "surface Ru": [2.59, 2.61, 3.07, 3.12]}, "height_over_the_clean_face's_outermost_heavy_atom_ang": 2.1, "binding_energy_eV": {"r²SCAN": 49.74, "RPBE": 49.73, "PBEsol": 49.63}, "shifts": [{"from": "free MgCp2's Mg bonded to 10 C", "eV": {"r²SCAN": -1.88, "RPBE": -1.92, "PBEsol": -1.69}, "initial-state_part_in_r²SCAN_eV": 1.15, "final-state_part_in_r²SCAN_eV": -3.03}], "in_r²SCAN": {"bader_charge_without_and_with_the_hole_e": [1.53, 1.42], "species'_gain_of_bader_electrons_with_the_hole": 1.11, "correction_for_the_hole's_images_already_included_eV": 0.0}}, {"line": "C 1s", "atom": "C2", "which_is": "C in MgCp2, bonded to H and 2 C, and to 3 Ru of the surface", "atoms_like_it_with_itself": 2, "bond_lengths_ang": {"H": [1.14], "C": [1.45, 1.46], "surface Ru": [2.31, 2.44, 2.57]}, "height_over_the_clean_face's_outermost_heavy_atom_ang": 1.9, "binding_energy_eV": {"r²SCAN": 284.93, "RPBE": 284.93, "PBEsol": 285.03}, "shifts": [{"from": "free MgCp2's C bonded to H, 2 C and Mg", "eV": {"r²SCAN": 0.01, "RPBE": -0.1, "PBEsol": 0.12}, "initial-state_part_in_r²SCAN_eV": 2.8, "final-state_part_in_r²SCAN_eV": -2.79}], "in_r²SCAN": {"bader_charge_without_and_with_the_hole_e": [-0.21, -1.17], "species'_gain_of_bader_electrons_with_the_hole": 0.8, "range_of_the_like_atoms'_initial-state_shifts_from_this_one_eV": [0.0, 0.08], "correction_for_the_hole's_images_already_included_eV": 0.0}}, {"line": "C 1s", "atom": "C3", "which_is": "C in MgCp2, bonded to H and 2 C, and to Ru of the surface", "atoms_like_it_with_itself": 4, "bond_lengths_ang": {"H": [1.08], "C": [1.42, 1.46], "surface Ru": [2.37]}, "height_over_the_clean_face's_outermost_heavy_atom_ang": 2.4, "binding_energy_eV": {"r²SCAN": 284.03, "RPBE": 284.05, "PBEsol": 284.15}, "shifts": [{"from": "free MgCp2's C bonded to H, 2 C and Mg", "eV": {"r²SCAN": -0.89, "RPBE": -0.98, "PBEsol": -0.76}, "initial-state_part_in_r²SCAN_eV": 1.84, "final-state_part_in_r²SCAN_eV": -2.73}], "in_r²SCAN": {"bader_charge_without_and_with_the_hole_e": [-0.14, -1.25], "species'_gain_of_bader_electrons_with_the_hole": 0.77, "range_of_the_like_atoms'_initial-state_shifts_from_this_one_eV": [-0.03, 0.26], "correction_for_the_hole's_images_already_included_eV": -0.01}}, {"line": "C 1s", "atom": "C4", "which_is": "C in MgCp2, bonded to H, 2 C and Mg", "atoms_like_it_with_itself": 2, "bond_lengths_ang": {"H": [1.09], "C": [1.4, 1.44], "Mg": [2.27]}, "height_over_the_clean_face's_outermost_heavy_atom_ang": 3.4, "binding_energy_eV": {"r²SCAN": 284.41, "RPBE": 284.38, "PBEsol": 284.47}, "shifts": [{"from": "free MgCp2's C bonded to H, 2 C and Mg", "eV": {"r²SCAN": -0.51, "RPBE": -0.64, "PBEsol": -0.43}, "initial-state_part_in_r²SCAN_eV": 1.96, "final-state_part_in_r²SCAN_eV": -2.47}], "in_r²SCAN": {"bader_charge_without_and_with_the_hole_e": [-0.34, -1.37], "species'_gain_of_bader_electrons_with_the_hole": 0.78, "correction_for_the_hole's_images_already_included_eV": -0.02}}, {"line": "C 1s", "atom": "C5", "which_is": "C in MgCp2, bonded to H and 2 C", "atoms_like_it_with_itself": 2, "bond_lengths_ang": {"H": [1.08], "C": [1.4, 1.42]}, "height_over_the_clean_face's_outermost_heavy_atom_ang": 3.3, "binding_energy_eV": {"r²SCAN": 284.35, "RPBE": 284.3, "PBEsol": 284.38}, "shifts": [{"from": "free MgCp2's C bonded to H, 2 C and Mg", "eV": {"r²SCAN": -0.57, "RPBE": -0.73, "PBEsol": -0.53}, "initial-state_part_in_r²SCAN_eV": 2.11, "final-state_part_in_r²SCAN_eV": -2.68}], "in_r²SCAN": {"bader_charge_without_and_with_the_hole_e": [-0.12, -1.26], "species'_gain_of_bader_electrons_with_the_hole": 0.78, "correction_for_the_hole's_images_already_included_eV": -0.01}}, {"line": "Ru 3d5/2", "atom": "Ru6", "which_is": "surface Ru bonded to 9 Ru, and to 2 C and Mg of the species", "atoms_like_it_with_itself": 2, "bond_lengths_ang": {"Ru": "2.63 to 2.78", "species C": [2.44, 2.46], "species Mg": [3.12]}, "height_over_the_clean_face's_outermost_heavy_atom_ang": 0.1, "binding_energy_eV": {"r²SCAN": 279.76, "RPBE": 279.78, "PBEsol": 279.8}, "shifts": [{"from": "the substrate's own line", "eV": {"r²SCAN": -0.23, "RPBE": -0.22, "PBEsol": -0.19}, "initial-state_part_in_r²SCAN_eV": -0.19, "final-state_part_in_r²SCAN_eV": -0.04}], "in_r²SCAN": {"bader_charge_without_and_with_the_hole_e": [0.02, -0.25], "correction_for_the_hole's_images_already_included_eV": 0.0}}, {"line": "Ru 3d5/2", "atom": "Ru7", "which_is": "surface Ru bonded to 9 Ru, and to 2 C of the species", "atoms_like_it_with_itself": 2, "bond_lengths_ang": {"Ru": "2.61 to 2.76", "species C": [2.37, 2.55]}, "height_over_the_clean_face's_outermost_heavy_atom_ang": 0.0, "binding_energy_eV": {"r²SCAN": 279.72, "RPBE": 279.74, "PBEsol": 279.76}, "shifts": [{"from": "the substrate's own line", "eV": {"r²SCAN": -0.27, "RPBE": -0.25, "PBEsol": -0.23}, "initial-state_part_in_r²SCAN_eV": -0.22, "final-state_part_in_r²SCAN_eV": -0.05}], "in_r²SCAN": {"bader_charge_without_and_with_the_hole_e": [0.09, -0.2], "correction_for_the_hole's_images_already_included_eV": 0.0}}, {"line": "Ru 3d5/2", "atom": "Ru8", "which_is": "surface Ru bonded to H and 9 Ru, and to C of the species", "atoms_like_it_with_itself": 2, "bond_lengths_ang": {"H": [1.87], "Ru": "2.58 to 2.76", "species C": [2.29]}, "height_over_the_clean_face's_outermost_heavy_atom_ang": 0.0, "binding_energy_eV": {"r²SCAN": 279.71, "RPBE": 279.72, "PBEsol": 279.74}, "shifts": [{"from": "the substrate's own line", "eV": {"r²SCAN": -0.28, "RPBE": -0.28, "PBEsol": -0.26}, "initial-state_part_in_r²SCAN_eV": -0.26, "final-state_part_in_r²SCAN_eV": -0.02}], "in_r²SCAN": {"bader_charge_without_and_with_the_hole_e": [0.02, -0.26], "correction_for_the_hole's_images_already_included_eV": 0.0}}, {"line": "Ru 3d5/2", "atom": "Ru9", "which_is": "surface Ru bonded to 9 Ru, and to Mg of the species", "atoms_like_it_with_itself": 2, "bond_lengths_ang": {"Ru": "2.53 to 2.82", "species Mg": [2.59]}, "height_over_the_clean_face's_outermost_heavy_atom_ang": -0.1, "binding_energy_eV": {"r²SCAN": 279.48, "RPBE": 279.5, "PBEsol": 279.51}, "shifts": [{"from": "the substrate's own line", "eV": {"r²SCAN": -0.51, "RPBE": -0.49, "PBEsol": -0.48}, "initial-state_part_in_r²SCAN_eV": -0.48, "final-state_part_in_r²SCAN_eV": -0.03}], "in_r²SCAN": {"bader_charge_without_and_with_the_hole_e": [-0.34, -0.59], "correction_for_the_hole's_images_already_included_eV": 0.0}}], "agreement_of_the_functionals": {"shifts_whose_sign_they_agree_on": 8, "shifts_whose_sign_they_disagree_on": 0, "other_shifts_within_0.1_eV_of_zero_in_one_or_more": 1, "their_mean_span": "0.14 eV, or 24% of the shifts' mean size"}, "clean_face's_top_atoms'_binding_energies_in_r²SCAN_eV": ["Ru bonded to 9 Ru, 0.0 Å deep: 279.65", "Ru bonded to 12 Ru, 2.0 Å deep: 280.16"], "structure": {"about": "In Å, with z along the outward normal. The atoms with lines are numbered, and the rest of the species and the slab's nearest atoms follow.", "cell_ang": [[10.788, 0.0, 0.0], [-5.394, 9.343, 0.0], [0.0, 0.0, 21.0]], "atoms": ["Mg1 0.00 0.00 0.00", "C2 3.54 0.61 -0.23", "C3 -3.40 0.82 0.25", "C4 -1.80 -0.45 1.30", "C5 2.36 -0.80 1.17", "Ru6 2.02 1.22 -2.04", "Ru7 -3.32 1.21 -2.09", "Ru8 -4.69 -1.16 -2.11", "Ru9 0.69 -1.21 -2.18", "C -2.47 -1.31 0.37", "C -3.53 -0.54 -0.24", "C -2.33 0.84 1.19", "H -1.11 -0.79 2.07", "H -2.47 -2.39 0.44", "H -4.56 -1.04 -0.25", "H -4.18 1.57 0.25", "H -2.04 1.71 1.76", "C 3.44 -0.76 0.25", "C 2.47 1.36 0.38", "C 1.81 0.48 1.29", "H 4.24 -1.48 0.27", "H 4.56 1.13 -0.24", "H 2.45 2.44 0.45", "H 1.10 0.80 2.05", "H 2.08 -1.68 1.74", "Ru 4.71 1.22 -2.13", "Ru 3.35 -1.16 -2.08", "Ru -2.00 -1.15 -2.03", "Ru 0.69 -2.71 -4.22", "Ru -0.66 -0.36 -4.18", "Ru 2.04 -0.35 -4.18", "Ru -4.71 -2.70 -4.19", "Ru -3.35 -0.36 -4.17", "Ru -6.05 -0.37 -4.18", "Ru -2.02 1.98 -4.21", "Ru -0.67 1.26 -2.18", "Ru -4.69 1.98 -4.18", "Ru 0.70 1.97 -4.19", "Ru -0.64 -3.48 -2.14", "Ru 2.02 -3.48 -2.14", "Ru 3.39 1.98 -4.18", "Ru -1.99 3.54 -2.14", "Ru 0.67 3.54 -2.14", "Ru -6.05 -3.50 -2.14", "Ru -3.36 -3.52 -2.15", "Ru 3.39 3.58 -2.14", "Ru -4.72 3.57 -2.14"]}, "run_times": ["the ground state of a slab in VASP, in PBEsol and then RPBE and then r²SCAN (85 atoms): 1,649 s on 16 vCPUs (AMD EPYC).", "a core hole of a slab in VASP, in PBEsol and then RPBE and then r²SCAN, 9 runs (85 atoms): 1,331 to 2,156 s each on 16 vCPUs (AMD EPYC, Intel Xeon)."]}